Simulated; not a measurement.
{"subject": "Segregation of O as an interstitial to the Σ3 (111)[1-10] symmetric tilt boundary of NiAl (CsCl type)", "series": ["Guests as interstitials at the Σ3 (111)[1-10] symmetric tilt boundary of NiAl (CsCl type), in which the guest changes", "O as an interstitial at the grain boundaries of NiAl (CsCl type), in which the boundary changes"], "method": "Plane-wave PAW r²SCAN, at a cutoff of 540 eV, with no spin–orbit coupling, zero-point energy or entropy. The periodic cell has 128 sites and one guest for every 0.57 nm² of the boundary, 8.1 Å from its images. Its size is fixed, and its second boundary, whose atoms are held, is 13.6 Å away. The learned potential PET-MAD proposed forms at the boundary from 49 starts. r²SCAN relaxed 5 of those forms, mostly the likeliest to be lowest. The perfect crystal, in a cell of 128 sites, was searched likewise. The potential also started the guest on the host's sites, with that atom pushed into a hole or onto the face, and in further holes. Forms that DFT found lower from those are included. Throughout, the perfect crystal included, the guest is an added atom. It may prefer another sort of site, which isn't compared here. A guest beside a vacancy wasn't tried, and a large one may lie lower there. Relaxations ran to 0.015 eV/Å, looser than the program's default, on 6 k-points with a Gaussian smearing of 0.25 eV. Each energy is a single point on 35 k-points, at a smearing of 0.15 eV, with a search for lower electronic states, extrapolated to no smearing. In those the program solves a few k-points and interpolates to the rest, which isn't its default, and the search's trials take a coarser mesh. The other cells' meshes are about as dense. The other methods are such single points on r²SCAN's lowest structures, scaled to their own volume of NiAl: PBEsol (510 eV, lengths × 0.9993) and RPBE (510 eV, lengths × 1.0186). Neighbours are an element's atoms up to 1.25 times as far as its nearest. A Bader charge is left out where the program warned that the basins are ill-defined. A segregation energy is a form's energy less that of the guest's lowest form in the perfect crystal, so a negative one means that the boundary binds it. Whether the guest would dissolve or precipitate isn't tested.", "known_errors": "In our tests on 6 cases in conducting compounds, twice the area moved the lowest segregation energy by 0.03 eV on average (3% of the mean size, and at most 0.05 eV), and the change in the work of separation by 0.02 eV on average (2% of the mean size, and at most 0.03 eV). Harder searches on other potentials found a form over 0.05 eV lower, in the bulk or at the boundary, in 1 of 20 random cases, and on the faces in 1 of 20. The wider cells were of NiAl, RuAl and TiN, the searches were in those, ZrN and TaN, and neither had a silicide or an antisite. An added guest in a conducting compound has many forms. ", "lab_check": "Too few measurements could be compared to pass or fail our segregation energies in conducting compounds. Against the only one, a loosely measured free energy in NiAl, r²SCAN bound the guest too strongly, by 438% of the measured size.", "clean_boundary": {"method": "r²SCAN", "crystal": "CsCl type", "sigma": 3, "disorientation_deg": 60.0, "energy_J_m2": 0.834, "excess_volume_A": 0.34, "work_of_separation_J_m2": 3.69, "roomiest_hole_radius_A": 1.94, "roomiest_hole_radius_in_the_bulk_A": 1.6, "repeat_in_coincidence_cells": 1, "found_by": "A search of 665 trials on interatomic potentials, ranked by the learned PET-MAD, varied the grains' slide, the boundary's number of atoms and its repeat, at the crystal's composition. r²SCAN relaxed the lowest candidates, and this is the lowest of those that ended soundly, or the simplest that ties with it."}, "in_the_perfect_crystal": [{"form": "interstitial", "r²SCAN": {"nearest_site_of_the_clean_cell_A": 1.59, "guest_to_neighbours_A": {"Al": [1.77, 1.77], "Ni": [1.92, 1.92]}, "guest_Voronoi_volume_A3": 8.4, "largest_move_of_the_host_A": 0.33, "guest_Bader_charge_e": -1.6}}], "at_the_boundary": [{"form": "interstitial, on the plane", "such_places_per_nm2": 42.24, "r²SCAN": {"nearest_site_of_the_clean_cell_A": 1.61, "guest_to_neighbours_A": {"Al": [1.86, 1.97, 1.97], "Ni": [2.01, 2.01]}, "guest_Voronoi_volume_A3": 9.0, "largest_move_of_the_host_A": 0.31, "guest_Bader_charge_e": -1.65, "segregation_energy_eV": -1.41}}, {"form": "interstitial, 1.0 Å from the plane", "such_places_per_nm2": 42.24, "r²SCAN": {"nearest_site_of_the_clean_cell_A": 1.46, "guest_to_neighbours_A": {"Al": [1.74, 1.76], "Ni": [2.09, 2.11, 2.13]}, "guest_Voronoi_volume_A3": 9.3, "largest_move_of_the_host_A": 0.31, "guest_Bader_charge_e": -1.59, "segregation_energy_eV": -0.88}}, {"form": "interstitial, 3.7 Å from the plane", "such_places_per_nm2": 42.24, "r²SCAN": {"nearest_site_of_the_clean_cell_A": 1.48, "guest_to_neighbours_A": {"Al": [1.82, 1.96, 1.97], "Ni": [1.89, 1.92]}, "guest_Voronoi_volume_A3": 8.0, "largest_move_of_the_host_A": 0.44, "guest_Bader_charge_e": -1.67, "segregation_energy_eV": -0.34}}, {"form": "interstitial, 2.7 Å from the plane", "such_places_per_nm2": 42.24, "r²SCAN": {"nearest_site_of_the_clean_cell_A": 1.41, "guest_to_neighbours_A": {"Al": [1.76, 1.79], "Ni": [2.07, 2.14, 2.15, 2.15]}, "guest_Voronoi_volume_A3": 8.2, "largest_move_of_the_host_A": 0.43, "segregation_energy_eV": -0.28}}], "lowest_form": {"segregation_energy_eV": {"r²SCAN": -1.41, "PBEsol": -1.32, "RPBE": -1.21}, "agreement": "The methods agree on the sign. In r²SCAN, PBEsol and RPBE the boundary binds the guest. They span 0.20 eV, or 14% of the largest."}, "cohesion": {"method": "The cell is parted at the weakest cut that was found for the clean boundary (others may be as weak) by 13 Å of vacuum, with a dipole correction, and relaxed. The change in the work of separation is the guest's energy on the faces less that in its lowest form at the boundary (Rice and Wang's measure), so a positive one strengthens it and a negative one embrittles it. This is ideal brittle parting, with no plasticity, and it matters only as far as the guest gathers there. r²SCAN relaxed 4 of the potential's forms on the faces.", "lab_check": "Too few measurements could be compared to pass or fail our changes to cohesion in conducting compounds. r²SCAN had the right sign for 0 of 2 guests that mechanical tests find to strengthen NiAl's boundaries, or for 2 of 2 with the guest left where the cut finds it. No other compound was checked.", "doubts": ["Some of these results are doubtful; see the notes after them."], "with_the_guest_in_its_lowest_form_on_or_just_under_either_face": {"form": "added, 1.6 Å beyond the outermost plane of a face that ends in Al, with an atom or more of the host on another's site", "r²SCAN": {"site_without_the_guest": {"neighbours": "4 Ni at a mean 2.48 Å and 3 Al at a mean 2.79 Å"}, "guest_to_the_pushed_atom_A": 1.73, "guest_off_that_site_A": 1.71, "guest_to_neighbours_A": {"Al": [1.72, 1.73]}, "largest_move_of_the_host_but_for_the_pushed_atom_A": 2.77, "change_in_work_function_eV": 0.48, "segregation_energy_eV": -2.64}, "change_in_work_of_separation_eV_per_guest": {"r²SCAN": -1.23, "PBEsol": -1.1, "RPBE": -1.53}, "at_this_coverage": {"r²SCAN": {"J_m2": -0.35, "percent_of_the_clean_work": -9.4}}, "agreement": "The methods agree on the sign. In r²SCAN, PBEsol and RPBE it lowers the work of separation of the boundary. They span 0.43 eV, or 28% of the largest.", "on_another_form": "In PBEsol the change is that of another of r²SCAN's forms there, which lies lower in that method."}, "with_the_guest_left_where_that_cut_finds_it": {"form": "added, 0.7 Å beyond the outermost plane of a face that ends in Al", "r²SCAN": {"guest_to_neighbours_A": {"Al": [1.84, 1.84], "Ni": [1.98]}, "largest_move_of_the_host_A": 0.34, "guest_Bader_charge_e": -1.59, "change_in_work_function_eV": -0.09, "segregation_energy_eV": -2.55}, "change_in_work_of_separation_eV_per_guest": {"r²SCAN": -1.14, "PBEsol": -1.1, "RPBE": -1.18}, "at_this_coverage": {"r²SCAN": {"J_m2": -0.32, "percent_of_the_clean_work": -8.7}}, "agreement": "The methods agree on the sign. In r²SCAN, PBEsol and RPBE it lowers the work of this parting, which isn't the easiest. They span 0.08 eV, or 7% of the largest."}, "notes_on_the_results": {"doubts": ["So its faces are metastable, and the value of a guest that disturbs them is unsure by up to about 0.7 eV."]}}, "structure": {"about": "The lowest form at the boundary, relaxed in r²SCAN, in Å, from the guest outwards. The boundary is normal to z.", "cell": [[8.1, 0.0, 0.0], [4.05, 7.015, 0.0], [0.0, 0.0, 27.127]], "atoms": "O 0.00 0.00 0.00; Al -1.85 0.06 0.00; Al 0.42 -0.93 -1.68; Al 0.42 -0.93 1.68; Ni 0.50 1.53 1.20; Ni 0.50 1.53 -1.20; Al 2.72 0.18 0.00; Ni -1.63 -2.18 -1.20; Ni -1.63 -2.18 1.20; Ni -1.60 0.23 -2.65; Ni -1.60 0.23 2.65; Al 0.44 -3.34 0.00; Ni 2.47 -2.10 -1.19; Ni 2.47 -2.10 1.19; Al -1.59 2.57 -1.79; Al -1.59 2.57 1.79; Ni 2.45 0.21 -2.56; Ni 2.45 0.21 2.56; Al 0.44 1.38 -3.54; Al 0.44 1.38 3.54; Al 2.51 2.55 -1.80; Al 2.51 2.55 1.80; Ni 0.44 -3.26 -2.57; Ni 0.44 -3.26 2.57; Al -3.61 -0.98 -1.89; Al -3.61 -0.98 1.89; Ni 0.43 -0.95 -4.24; Ni 0.43 -0.95 4.24; Al -1.60 -2.12 -3.54; Al -1.60 -2.12 3.54; Al 2.47 -2.12 -3.53; Al 2.47 -2.12 3.53; Al -3.62 -3.22 0.00; Ni 4.55 1.37 -1.21; Ni 4.55 1.37 1.21; Ni -1.58 2.56 -4.31; Ni -1.58 2.56 4.31; Al -1.58 0.22 -5.14; Al -1.58 0.22 5.14; Ni -3.61 -3.32 -2.61; Ni -3.61 -3.32 2.61; Ni 2.46 2.56 -4.32; Ni 2.46 2.56 4.32; Al 2.45 0.22 -5.12; Al 2.45 0.22 5.12; Ni -3.62 -0.96 -4.37; Ni -3.62 -0.96 4.37; Al 4.48 1.39 -3.55; Al 4.48 1.39 3.55; Al 0.44 -3.28 -5.12; Al 0.44 -3.28 5.12; Ni 0.44 1.39 -6.00; Ni 0.44 1.39 6.00; Ni -1.60 -2.12 -5.99; Ni -1.60 -2.12 5.99; Ni 2.47 -2.12 -5.98; Ni 2.47 -2.12 5.98; Al 0.44 -0.95 -6.77; Al 0.44 -0.95 6.77; Al -3.61 -3.30 -5.14; Al -3.61 -3.30 5.14; Al -1.59 2.56 -6.80; Al -1.59 2.56 6.80; Ni 4.48 1.39 -5.99; Ni 4.48 1.39 5.99; Al 2.46 2.56 -6.80; Al 2.46 2.56 6.80; Ni -1.58 0.22 -7.60; Ni -1.58 0.22 7.60; Al -3.61 -0.95 -6.81; Al -3.61 -0.95 6.82; Ni 2.45 0.22 -7.59; Ni 2.45 0.22 7.60; Ni 0.44 -3.29 -7.59; Ni 0.44 -3.29 7.59; Al 0.44 1.39 -8.46; Al 0.44 1.39 8.46; Al -1.59 -2.12 -8.46; Al -1.59 -2.12 8.46; Ni -3.61 -3.29 -7.61; Ni -3.61 -3.29 7.61; Al 2.46 -2.12 -8.45; Al 2.46 -2.12 8.45; Ni 0.44 -0.95 -9.28; Ni 0.44 -0.95 9.28; Al 4.48 1.39 -8.46; Al 4.48 1.39 8.46; Ni -1.59 2.56 -9.28; Ni -1.59 2.56 9.28; Ni 2.46 2.55 -9.28; Ni 2.46 2.55 9.28; Ni -3.61 -0.95 -9.29; Ni -3.61 -0.95 9.29; Al -1.59 0.22 -10.04; Al -1.59 0.22 10.04; Al 2.46 0.22 -10.04; Al 2.46 0.22 10.04; Al 0.43 -3.29 -10.04; Al 0.43 -3.29 10.04; Ni 0.43 1.39 -10.99; Ni 0.43 1.39 10.99; Al -3.62 -3.29 -10.05; Al -3.62 -3.29 10.05; Ni -1.59 -2.12 -10.98; Ni -1.59 -2.12 10.98; Ni 2.46 -2.12 -10.98; Ni 2.46 -2.12 10.98; Al 0.43 -0.95 -11.80; Al 0.43 -0.95 11.80; Ni 4.48 1.39 -10.98; Ni 4.48 1.39 10.98; Al -1.59 2.55 -11.80; Al -1.59 2.55 11.80; Al 2.46 2.55 -11.80; Al 2.46 2.55 11.80; Al -3.62 -0.95 -11.80; Al -3.62 -0.95 11.80; Ni -1.59 0.22 -12.38; Ni -1.59 0.22 12.38; Ni 2.46 0.22 -12.38; Ni 2.46 0.22 12.38; Ni 0.43 -3.29 -12.38; Ni 0.43 -3.29 12.38; Ni -3.62 -3.29 -12.38; Ni -3.62 -3.29 12.38; Al 0.43 1.39 -13.56; Al -1.59 -2.12 -13.56; Al 2.46 -2.12 -13.56; Al 4.48 1.39 -13.56"}, "run_times": ["relaxations with the learned potential PET-MAD, which propose the guest's sites, 4 runs (128 atoms): 105 to 197 s each on 16 vCPUs (AMD EPYC, Intel Xeon).", "r²SCAN relaxation, 16 runs (128 to 129 atoms): 140 to 808 s each on 8 vCPUs (AMD EPYC, Intel Xeon).", "r²SCAN single point, with a search for lower electronic states, in the DFT code, 4 runs (128 to 129 atoms): 41 to 63 s each on one H100.", "r²SCAN single point, with a search for lower electronic states, in the DFT code, 6 runs (128 to 129 atoms): 37 to 70 s each on one H200.", "PBEsol stresses of the perfect crystal, for its lattice, in the DFT code (2 atoms): 5 s on 16 vCPUs (AMD EPYC).", "PBEsol single point, with a search for lower electronic states, in the DFT code, 4 runs (128 to 129 atoms): 19 to 28 s each on one H200.", "RPBE stresses of the perfect crystal, for its lattice, in the DFT code (2 atoms): 7 s on 16 vCPUs (AMD EPYC).", "RPBE single point, with a search for lower electronic states, in the DFT code, 3 runs (128 to 129 atoms): 19 to 23 s each on one H200.", "RPBE single point, with a search for lower electronic states, in the DFT code, 4 runs (128 to 129 atoms): 23 to 38 s each on one H100.", "PBEsol single point, with a search for lower electronic states, in the DFT code, 3 runs (129 atoms): 26 to 36 s each on one H100."]}